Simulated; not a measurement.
{"series": "Responses to fields and strains: ZrO2 with 2 X on cation sites and 1 anion vacancy, in a cell of 32 formula units, as a (001) film at -1% strain", "what_changes": "the element X", "about": "These values are gathered from the members' own records, and the series may have further members that aren't given here. A pair of members is compared in the methods that have both. The methods disagree on it if two put it in opposite orders, each by more than any stated margin, and it's otherwise too close to tell if one is within that margin. Signs are counted likewise. A percentage is null where the mean size is within the margin. Agreement between methods doesn't show that they're right.", "quantities": [{"quantity": "the polar phase's static permittivity normal to the film", "methods_and_checks": ["DFT, for one domain at 0 K, from structures that the learned potential PET-MAD proposed. Each functional has its own relaxations. Against measurements, the static permittivity of stress-free cells in r²SCAN+rVV10 had errors of −31 to +145% (8 values) in HfO2 and its alloys and −11 to +27% (6 values) in ZrO2 and its alloys."], "members": [{"member": "Al", "r²SCAN+rVV10": 39.4, "r²SCAN": 39.5, "PBEsol": 37.9, "LDA": 33.2}, {"member": "Y", "r²SCAN+rVV10": 27.9, "r²SCAN": 28.5, "PBEsol": 28.7, "LDA": 28.0}, {"member": "La", "r²SCAN+rVV10": 28.9, "r²SCAN": 29.4, "PBEsol": 29.6, "LDA": 28.5}, {"member": "Gd", "r²SCAN+rVV10": 33.2, "r²SCAN": 32.4, "PBEsol": 33.4, "LDA": 67.2}, {"member": "Ga", "r²SCAN+rVV10": 34.9, "r²SCAN": 35.7, "PBEsol": 36.2, "LDA": 35.2}, {"member": "Sc", "r²SCAN+rVV10": 27.0, "r²SCAN": 27.6, "PBEsol": 27.8, "LDA": 26.5}], "agreement": {"margin": 0.3, "all methods": {"on_each_member's_sign": {"agree": 6, "disagree": 0}, "on_each_pair's_order": {"agree": 12, "disagree": 3}}, "r²SCAN against r²SCAN+rVV10": {"on_each_member's_sign": {"agree": 6, "disagree": 0}, "on_each_pair's_order": {"agree": 15, "disagree": 0}, "mean_difference": 0.3, "mean_absolute_difference_as_percent_of_the_mean_size": 1.8, "mean_absolute_difference_in_changes_between_members_as_percent_of_their_mean_size": 11.0}, "PBEsol against r²SCAN+rVV10": {"on_each_member's_sign": {"agree": 6, "disagree": 0}, "on_each_pair's_order": {"agree": 15, "disagree": 0}, "mean_difference": 0.383, "mean_absolute_difference_as_percent_of_the_mean_size": 2.8, "mean_absolute_difference_in_changes_between_members_as_percent_of_their_mean_size": 18.2}, "LDA against r²SCAN+rVV10": {"on_each_member's_sign": {"agree": 6, "disagree": 0}, "on_each_pair's_order": {"agree": 12, "disagree": 3}, "mean_difference": 4.55, "mean_absolute_difference_as_percent_of_the_mean_size": 21.7, "mean_absolute_difference_in_changes_between_members_as_percent_of_their_mean_size": 233.6}}}, {"quantity": "the polar phase's e33, in C/m²", "methods_and_checks": ["DFT, for one domain at 0 K, from structures that the learned potential PET-MAD proposed. Each functional has its own relaxations. Signs are for an axis along the polarisation, as counted from the fluorite structure. This quantity wasn't checked against measurements in HfO2 or ZrO2."], "members": [{"member": "Al", "r²SCAN+rVV10": -1.48, "r²SCAN": -0.93, "PBEsol": -1.01, "LDA": -1.05}, {"member": "Y", "r²SCAN+rVV10": -1.23, "r²SCAN": -0.99, "PBEsol": -1.11, "LDA": -1.39}, {"member": "La", "r²SCAN+rVV10": -1.39, "r²SCAN": -1.18, "PBEsol": -1.32, "LDA": -1.63}, {"member": "Gd", "r²SCAN+rVV10": -0.84, "r²SCAN": -0.62, "PBEsol": -0.76, "LDA": 0.8}, {"member": "Ga", "r²SCAN+rVV10": -0.9, "r²SCAN": -0.73, "PBEsol": -0.76, "LDA": -1.0}, {"member": "Sc", "r²SCAN+rVV10": -1.11, "r²SCAN": -0.91, "PBEsol": -1.04, "LDA": -1.28}], "agreement": {"margin": 0.015, "all methods": {"on_each_member's_sign": {"agree": 5, "disagree": 1}, "on_each_pair's_order": {"agree": 11, "disagree": 3, "too_close_to_tell": 1}}, "r²SCAN against r²SCAN+rVV10": {"on_each_member's_sign": {"agree": 6, "disagree": 0}, "on_each_pair's_order": {"agree": 13, "disagree": 2}, "mean_difference": 0.265, "mean_absolute_difference_as_percent_of_the_mean_size": 22.9, "mean_absolute_difference_in_changes_between_members_as_percent_of_their_mean_size": 42.4}, "PBEsol against r²SCAN+rVV10": {"on_each_member's_sign": {"agree": 6, "disagree": 0}, "on_each_pair's_order": {"agree": 11, "disagree": 3, "too_close_to_tell": 1}, "mean_difference": 0.158, "mean_absolute_difference_as_percent_of_the_mean_size": 13.7, "mean_absolute_difference_in_changes_between_members_as_percent_of_their_mean_size": 47.0}, "LDA against r²SCAN+rVV10": {"on_each_member's_sign": {"agree": 5, "disagree": 1}, "on_each_pair's_order": {"agree": 12, "disagree": 3}, "mean_difference": 0.233, "mean_absolute_difference_as_percent_of_the_mean_size": 39.4, "mean_absolute_difference_in_changes_between_members_as_percent_of_their_mean_size": 235.1}}}, {"quantity": "the polar phase's d33 with its plane clamped, in pm/V", "methods_and_checks": ["DFT, for one domain at 0 K, from structures that the learned potential PET-MAD proposed. Each functional has its own relaxations. Signs are for an axis along the polarisation, as counted from the fluorite structure. This quantity wasn't checked against measurements in HfO2 or ZrO2."], "members": [{"member": "Al", "r²SCAN+rVV10": -5.09, "r²SCAN": -2.77, "PBEsol": -2.96, "LDA": -2.65}, {"member": "Y", "r²SCAN+rVV10": -3.22, "r²SCAN": -2.57, "PBEsol": -2.98, "LDA": -3.56}, {"member": "La", "r²SCAN+rVV10": -3.94, "r²SCAN": -3.29, "PBEsol": -3.8, "LDA": -4.54}, {"member": "Gd", "r²SCAN+rVV10": -2.2, "r²SCAN": -1.64, "PBEsol": -2.06, "LDA": 2.01}, {"member": "Ga", "r²SCAN+rVV10": -2.31, "r²SCAN": -1.91, "PBEsol": -2.03, "LDA": -2.53}, {"member": "Sc", "r²SCAN+rVV10": -2.8, "r²SCAN": -2.3, "PBEsol": -2.71, "LDA": -3.22}], "agreement": {"margin": 0.05, "all methods": {"on_each_member's_sign": {"agree": 5, "disagree": 1}, "on_each_pair's_order": {"agree": 11, "disagree": 3, "too_close_to_tell": 1}}, "r²SCAN against r²SCAN+rVV10": {"on_each_member's_sign": {"agree": 6, "disagree": 0}, "on_each_pair's_order": {"agree": 14, "disagree": 1}, "mean_difference": 0.847, "mean_absolute_difference_as_percent_of_the_mean_size": 26.0, "mean_absolute_difference_in_changes_between_members_as_percent_of_their_mean_size": 51.3}, "PBEsol against r²SCAN+rVV10": {"on_each_member's_sign": {"agree": 6, "disagree": 0}, "on_each_pair's_order": {"agree": 12, "disagree": 1, "too_close_to_tell": 2}, "mean_difference": 0.503, "mean_absolute_difference_as_percent_of_the_mean_size": 15.4, "mean_absolute_difference_in_changes_between_members_as_percent_of_their_mean_size": 54.3}, "LDA against r²SCAN+rVV10": {"on_each_member's_sign": {"agree": 5, "disagree": 1}, "on_each_pair's_order": {"agree": 12, "disagree": 3}, "mean_difference": 0.845, "mean_absolute_difference_as_percent_of_the_mean_size": 42.1, "mean_absolute_difference_in_changes_between_members_as_percent_of_their_mean_size": 165.7}}}, {"quantity": "the tetragonal phase's static permittivity normal to the film, with its fourfold axis in the film's plane", "methods_and_checks": ["DFT, for one domain at 0 K, from structures that the learned potential PET-MAD proposed. Each functional has its own relaxations. Against measurements, the static permittivity of stress-free cells in r²SCAN+rVV10 had errors of −31 to +145% (8 values) in HfO2 and its alloys and −11 to +27% (6 values) in ZrO2 and its alloys."], "members": [{"member": "Al", "r²SCAN+rVV10": 47.8, "r²SCAN": 54.2, "PBEsol": 51.4, "LDA": 41.8}, {"member": "Y", "r²SCAN+rVV10": 50.4, "r²SCAN": 57.7, "PBEsol": 54.1, "LDA": 43.6}, {"member": "La", "r²SCAN+rVV10": 61.9, "r²SCAN": 74.0, "PBEsol": 64.8, "LDA": 49.2}, {"member": "Gd", "r²SCAN+rVV10": 50.9, "r²SCAN": 58.5, "PBEsol": 54.3, "LDA": 43.4}, {"member": "Ga", "r²SCAN+rVV10": 49.4, "r²SCAN": 56.0, "PBEsol": 53.1, "LDA": 42.8}, {"member": "Sc", "r²SCAN+rVV10": 53.9, "r²SCAN": 61.9, "PBEsol": 59.1, "LDA": 46.8}], "agreement": {"margin": 0.5, "all methods": {"on_each_member's_sign": {"agree": 6, "disagree": 0}, "on_each_pair's_order": {"agree": 14, "disagree": 0, "too_close_to_tell": 1}}, "r²SCAN against r²SCAN+rVV10": {"on_each_member's_sign": {"agree": 6, "disagree": 0}, "on_each_pair's_order": {"agree": 14, "disagree": 0, "too_close_to_tell": 1}, "mean_difference": 8.0, "mean_absolute_difference_as_percent_of_the_mean_size": 15.3, "mean_absolute_difference_in_changes_between_members_as_percent_of_their_mean_size": 39.1}, "PBEsol against r²SCAN+rVV10": {"on_each_member's_sign": {"agree": 6, "disagree": 0}, "on_each_pair's_order": {"agree": 14, "disagree": 0, "too_close_to_tell": 1}, "mean_difference": 3.75, "mean_absolute_difference_as_percent_of_the_mean_size": 7.2, "mean_absolute_difference_in_changes_between_members_as_percent_of_their_mean_size": 14.8}, "LDA against r²SCAN+rVV10": {"on_each_member's_sign": {"agree": 6, "disagree": 0}, "on_each_pair's_order": {"agree": 14, "disagree": 0, "too_close_to_tell": 1}, "mean_difference": -7.78, "mean_absolute_difference_as_percent_of_the_mean_size": 14.9, "mean_absolute_difference_in_changes_between_members_as_percent_of_their_mean_size": 43.2}}}, {"quantity": "the monoclinic phase's static permittivity normal to the film, with its long axis (when stress-free) along the film's normal and its twofold axis in the film's plane", "methods_and_checks": ["DFT, for one domain at 0 K, from structures that the learned potential PET-MAD proposed. Each functional has its own relaxations. Against measurements, the static permittivity of stress-free cells in r²SCAN+rVV10 had errors of −31 to +145% (8 values) in HfO2 and its alloys and −11 to +27% (6 values) in ZrO2 and its alloys."], "members": [{"member": "Al", "r²SCAN+rVV10": 16.2, "r²SCAN": 16.4, "PBEsol": 16.8, "LDA": 16.2}, {"member": "Y", "r²SCAN+rVV10": 16.2, "r²SCAN": 16.5, "PBEsol": 16.8, "LDA": 15.9}, {"member": "La", "r²SCAN+rVV10": 17.3, "r²SCAN": 17.5, "PBEsol": 17.7, "LDA": 16.7}, {"member": "Gd", "r²SCAN+rVV10": 16.2, "r²SCAN": 16.6, "PBEsol": 16.8, "LDA": 15.9}, {"member": "Ga", "r²SCAN+rVV10": 16.8, "r²SCAN": 16.9, "PBEsol": 17.3, "LDA": 16.4}, {"member": "Sc", "r²SCAN+rVV10": 16.1, "r²SCAN": 16.5, "PBEsol": 16.7, "LDA": 15.8}], "agreement": {"margin": 0.2, "all methods": {"on_each_member's_sign": {"agree": 6, "disagree": 0}, "on_each_pair's_order": {"agree": 8, "disagree": 0, "too_close_to_tell": 7}}, "r²SCAN against r²SCAN+rVV10": {"on_each_member's_sign": {"agree": 6, "disagree": 0}, "on_each_pair's_order": {"agree": 9, "disagree": 0, "too_close_to_tell": 6}, "mean_difference": 0.267, "mean_absolute_difference_as_percent_of_the_mean_size": 1.6, "mean_absolute_difference_in_changes_between_members_as_percent_of_their_mean_size": 28.2}, "PBEsol against r²SCAN+rVV10": {"on_each_member's_sign": {"agree": 6, "disagree": 0}, "on_each_pair's_order": {"agree": 9, "disagree": 0, "too_close_to_tell": 6}, "mean_difference": 0.55, "mean_absolute_difference_as_percent_of_the_mean_size": 3.3, "mean_absolute_difference_in_changes_between_members_as_percent_of_their_mean_size": 16.7}, "LDA against r²SCAN+rVV10": {"on_each_member's_sign": {"agree": 6, "disagree": 0}, "on_each_pair's_order": {"agree": 8, "disagree": 0, "too_close_to_tell": 7}, "mean_difference": -0.317, "mean_absolute_difference_as_percent_of_the_mean_size": 1.9, "mean_absolute_difference_in_changes_between_members_as_percent_of_their_mean_size": 42.3}}}]}